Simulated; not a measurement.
{"subject": "Diffusion of one Co adatom on two layers of pseudomorphic Cu on Rh(111)", "series": ["Adatoms on two layers of pseudomorphic Cu on Rh(111), in which the adatom changes", "Co adatoms on Rh(111), with a pseudomorphic cap beneath them, in which the cap changes"], "substrate": "The cell has Cu₃₂Rh₄₈ and one adatom, in 10.69 × 10.69 Å at 60°, and is 24.1 Å high. It was cut from the fcc crystal (a = 3.780 Å in PBEsol), with close-packed rows along x, and its lowest 32 atoms are held. The added element's arrangement is a chosen model, begun on the sites that continue the metal's own stacking, and wasn't compared with others, such as mixed, clustered or misfitted ones. The clean slab was relaxed in each semilocal method, also from one random shake, which found nothing lower by over 0.02 eV. No other reconstruction was tried, whatever the real face does.", "method": {"PBEsol": "Plane-wave PAW in the DFT code, with a cutoff of 420 eV (the middle of a smooth one), 3 × 3 k-points centred on Γ, Gaussian smearing of 0.15 eV extrapolated to zero, and a dipole correction. Spin is collinear, with a free moment. Each site and saddle is converged to 0.03 eV/Å on DFT's own forces, and each saddle's DFT curvature along its path is negative or nearly zero, unless a doubt says otherwise. Forces had an SCF tolerance of 1e-6 eV an atom, which is looser than the default. Each energy had the default, and the program's search for lower electronic states. In a magnetic slab that search keeps the order of the slab's moments.", "r²SCAN+rVV10": "Converged in the same way at its own lattice constant (+0.2%), with a cutoff of 510 eV. Its points began at PBEsol's, and it had no search of its own for other sites or paths.", "RPBE": "Converged in the same way at its own lattice constant (+1.9%), with a cutoff of 420 eV. Its points began at PBEsol's, and it had no search of its own for other sites or paths.", "search": "The learned potential PET-OMat-S v1.0.0, corrected to this case's 17 PBEsol points, proposed the structures. From 6 unlike places it found 2 sites and traced 1 path between sites, and 4 exchanges with one surface atom, of which DFT followed the lowest if it came within about 0.6 eV of the hops. Every energy here is DFT's, but which sites a saddle joins, and the stability of each point in other directions, rest on that corrected potential.", "left_out": "The energies have no zero-point or thermal part, and no spin–orbit coupling. The cell is neutral, and the surface has no defects but those named."}, "known_errors": ["No measurement on a strained, capped, alloyed or partly covered metal was compared. Against 87 measured barriers on flat faces, mostly of metals, r²SCAN+rVV10's median error is 26% (0.08 eV), more often too high than too low, which misses our mark of 20%. Between cases that share an adatom or a substrate and differ by over 0.1 eV, it has the right order in 169 of 186 pairs, with a mean error of 47% of the mean difference. The measurements have errors too, and those of different laboratories sometimes differ severalfold. On the 67 that all three have, the median errors are 25% in r²SCAN+rVV10, 26% in PBEsol and 19% in RPBE.", "Against 26 measured adsorption energies of metal atoms, nearly all on metals, r²SCAN+rVV10's median error is 26% (0.53 eV; always guessing the measured median gives 15%), and it binds too strongly in 21. That misses our mark of 10%.", "A harder search from other starts, begun on another potential, was made for 24 random cases of this sort. It changed none of 31 barriers by over 0.03 eV, and 2 more had a value in only one of the searches. Rearranged structures are only met by chance, and it met one over 0.1 eV below the usual search's lowest in 1 of those cases. In one its lowest site was 1.6 eV (20%) higher.", "In 15 random cases on flat metals, two more layers with a finer k-mesh and more vacuum changed barriers by a mean of 0.01 eV (2% of their mean size) and at most 0.03 eV, and adsorption energies by a mean of 0.04 eV (1% or less of their mean size) and at most 0.14 eV. In 1 case the larger cell gave no barrier. In one more the two cells' lowest sites were unlike structures, 2.8 eV apart.", "In 11 random cases on flat metals, a wider cell changed barriers by a mean of 0.01 eV (3% of their mean size) and at most 0.07 eV, and adsorption energies by a mean of 0.04 eV (1% of their mean size) and at most 0.11 eV. In one more the two cells' lowest sites were unlike structures, 1.1 eV apart."], "meanings": "An adsorption energy is from the clean slab and the free atom, and is negative where the atom binds. A barrier for hopping is the highest saddle on the lowest route that was found from the adatom's lowest site to a copy of it, less that site's energy. A structure counts as rearranged, and not as a site, if an atom of the slab has left its place, or if the adatom lies over 2 Å below where it would touch the slab from above (by covalent radii). In an exchange the adatom takes a surface atom's place, and that atom becomes the adatom. Its barrier also counts from the lowest site.", "doubts": ["Some of these results are doubtful; see the notes after them."], "energies_eV": {"barrier for hopping, in the easiest direction": {"PBEsol": 0.038, "r²SCAN+rVV10": 0.016, "RPBE": 0.034}, "barrier for exchange with a surface atom": {"PBEsol": 0.318, "r²SCAN+rVV10": 0.621, "RPBE": 0.717}, "adsorption energy": {"PBEsol": -3.365, "r²SCAN+rVV10": -3.123, "RPBE": -2.384}}, "agreement_between_methods": ["The barrier for hopping spans 0.022 eV among these 3 methods, or 75% of their mean size.", "The adsorption energy spans 0.981 eV among these 3 methods, or 33% of their mean size.", "Of the easiest hop and exchange, the easiest hop is lower in PBEsol, r²SCAN+rVV10 and RPBE.", "They agree on the sign of each energy that more than one of them gives."], "rates_per_second": {"about": "At 25, 100, 250 and 400 °C, for crossing one copy of that saddle from the site that its barrier counts from, by transition-state theory with no tunnelling or recrossing. Every method takes PBEsol's prefactors, which treat the adatom alone, on a held slab, as a quantum harmonic oscillator. The prefactors haven't been checked against measurements, and an error of 0.1 eV in a barrier changes a rate 49-fold at 25 °C and 5.6-fold at 400 °C.", "hopping, in the easiest direction": {"prefactor": "3.0e12, 3.0e12, 3.0e12, 3.0e12 (from vibrations of 3.8, 3.8 and 5.5 THz at the site, and 4.7 and 5.6 THz across the saddle)", "note": "The barrier is under 3 kT from 25 °C in PBEsol, r²SCAN+rVV10 and RPBE. The motion is then no longer by separate hops, and the rate is only a scale.", "PBEsol": "6.8e11, 9.2e11, 1.3e12, 1.6e12", "r²SCAN+rVV10": "1.6e12, 1.8e12, 2.1e12, 2.3e12", "RPBE": "8.0e11, 1.0e12, 1.4e12, 1.7e12", "fastest_over_slowest": "2.4, 2, 1.6, 1.5"}, "exchange with a surface atom": {"prefactor": "3.0e12, 3.0e12, 3.0e12, 3.0e12 (assumed to be that for hopping in the easiest direction, so these rates may be tenfold off or more)", "PBEsol": "1.3e7, 1.5e8, 2.6e9, 1.2e10", "r²SCAN+rVV10": "9.6e1, 1.2e4, 3.1e6, 6.7e7", "RPBE": "2.3e0, 6.2e2, 3.7e5, 1.3e7", "fastest_over_slowest": "5.6e6, 2.4e5, 7.0e3, 9.7e2"}}, "routes_in_PBEsol": {"barrier for hopping, in the easiest direction": "Routes of this height span the whole plane. On the corrected potential one of them has 2 moves, of 1.5 and 1.5 Å, and advances by (1.3, -2.3) Å.", "barrier for exchange with a surface atom": "On the corrected potential the Cu atom that is pushed out ends 2.9 Å from where the adatom was."}, "sites_and_saddles_in_PBEsol": {"lowest site": {"place": "an hcp hollow (above an atom of the second layer)", "nearest_neighbours_A": "3 Cu at 2.31", "height_over_the_clean_slab's_outermost_atom_A": 1.59, "most_displaced_atom_of_the_slab": "Cu, by 0.15 Å", "adatom's_Bader_charge_e": 0.11, "adatom's_Hirshfeld_moment_muB": 2.05, "cell's_moment_muB": 2.01, "change_in_the_work_function_eV": -0.25, "atoms_around_the_adatom_A": "Co 0.00 0.00 0.00; Cu 1.46 0.84 -1.58; Cu -1.46 0.84 -1.58; Cu 0.00 -1.69 -1.58; Cu 0.00 3.04 -1.56; Cu 2.63 -1.52 -1.56; Cu -2.63 -1.52 -1.56; Cu 0.00 0.00 -3.48"}, "saddle of the hop": {"energy_over_the_lowest_site_eV": 0.038, "place": "0.3 Å from a bridge", "nearest_neighbours_A": "2 Cu at 2.28, 1 Cu at 2.44", "height_over_the_clean_slab's_outermost_atom_A": 1.61, "most_displaced_atom_of_the_slab": "Cu, by 0.21 Å", "adatom's_Bader_charge_e": 0.11, "adatom's_Hirshfeld_moment_muB": 2.04, "cell's_moment_muB": 2.04, "change_in_the_work_function_eV": -0.26, "adatom's_rough_share_of_the_motion_along_the_path": 0.72, "atoms_around_the_adatom_A": "Co 0.00 0.00 0.00; Cu 1.54 -0.34 -1.64; Cu -1.54 -0.34 -1.64; Cu 0.00 1.90 -1.54; Cu 0.00 -2.46 -1.52; Cu 0.00 -1.06 -3.53; Cu -2.67 1.99 -1.59; Cu 2.67 1.99 -1.59; Cu 1.34 1.22 -3.54; Cu -1.34 1.22 -3.54; Cu 2.70 -2.66 -1.60; Cu -2.70 -2.66 -1.60"}, "saddle of the exchange": {"energy_over_the_lowest_site_eV": 0.318, "nearest_neighbours_A": "1 Cu at 2.15, 2 Cu at 2.26, 1 Cu at 2.31", "height_over_the_clean_slab's_outermost_atom_A": 0.3, "most_displaced_atom_of_the_slab": "Cu, by 1.22 Å, with its neighbours 1 Co at 2.15, 2 Cu at 2.21, 2 Cu at 2.46 Å", "adatom's_Bader_charge_e": 0.06, "adatom's_Hirshfeld_moment_muB": 1.58, "cell's_moment_muB": 1.89, "change_in_the_work_function_eV": 0.12, "adatom's_rough_share_of_the_motion_along_the_path": 0.5, "atoms_around_the_adatom_A": "Co 0.00 0.00 0.00; Cu 0.00 -2.15 -0.16; Cu 1.63 1.53 -0.30; Cu -1.63 1.53 -0.30; Cu 0.00 0.69 -2.21; Cu -2.55 -0.92 -0.24; Cu 2.55 -0.93 -0.24; Cu 1.32 -1.70 -2.19; Cu -1.32 -1.70 -2.19; Cu 2.70 0.58 -2.23; Cu -2.70 0.58 -2.23; Cu 0.00 3.64 -0.31; Cu -1.76 -3.49 -0.23; Cu 1.76 -3.49 -0.23; Cu -1.33 2.93 -2.26; Cu 1.33 2.93 -2.26"}, "end of the exchange": {"nearest_neighbours_A": "1 Cu at 2.30, 1 Cu at 2.41, 2 Cu at 2.44, 4 Cu at 2.60, 2 Cu at 2.73", "height_over_the_clean_slab's_outermost_atom_A": -0.07, "most_displaced_atom_of_the_slab": "Cu, by 2.22 Å, with its neighbours 1 Co at 2.30, 2 Cu at 2.38 Å", "place": "in the place of the atom that it pushed out", "adatom's_Bader_charge_e": 0.06, "adatom's_Hirshfeld_moment_muB": 1.48, "cell's_moment_muB": 1.65, "change_in_the_work_function_eV": -0.17, "atoms_around_the_adatom_A": "Co 0.00 0.00 0.00; Cu -0.01 -1.43 1.80; Cu 0.00 1.50 -1.88; Cu 1.32 -0.83 -1.87; Cu -1.32 -0.83 -1.87; Cu 1.31 2.24 0.07; Cu -1.32 2.24 0.07; Cu 2.60 -0.06 0.11; Cu -2.60 -0.07 0.11; Cu 1.35 -2.37 0.09; Cu -1.36 -2.37 0.09; Cu 2.66 1.48 -1.84; Cu -2.67 1.48 -1.84; Cu 0.00 -3.14 -1.86"}, "other site 1": {"energy_over_the_lowest_site_eV": 0.02, "place": "an fcc hollow (above no atom of the second layer)", "nearest_neighbours_A": "3 Cu at 2.32", "height_over_the_clean_slab's_outermost_atom_A": 1.65, "most_displaced_atom_of_the_slab": "Cu, by 0.10 Å", "adatom's_Bader_charge_e": 0.11, "adatom's_Hirshfeld_moment_muB": 2.04, "cell's_moment_muB": 1.98, "change_in_the_work_function_eV": -0.28, "atoms_around_the_adatom_A": "Co 0.00 0.00 0.00; Cu 0.00 1.64 -1.64; Cu -1.42 -0.82 -1.64; Cu 1.42 -0.82 -1.64; Cu 2.63 1.52 -1.62; Cu -2.63 1.52 -1.62; Cu 0.00 -3.04 -1.62; Cu 1.33 0.76 -3.57; Cu 0.00 -1.53 -3.57; Cu -1.33 0.76 -3.58"}}, "clean_surface": {"work_function_eV": {"PBEsol": 4.66, "r²SCAN+rVV10": 4.6, "RPBE": 4.34}, "top_layer's_d_band_centre_from_the_Fermi_level_eV": {"PBEsol": {"Cu": -2.29}}, "largest_Hirshfeld_moment_of_an_atom_muB": {"PBEsol": 0.0, "r²SCAN+rVV10": 0.44, "RPBE": 0.0}}, "free_atom": {"moment_muB": {"PBEsol": 3.0, "r²SCAN+rVV10": 3.0, "RPBE": 3.0}}, "notes_on_the_results": {"doubts": ["For the lowest site, saddle of the hop, saddle of the exchange and other site 1, the program warned in r²SCAN+rVV10 that it couldn't confirm the electronic state as the lowest.", "For the clean slab, the program warned in RPBE that it couldn't rule out a lower magnetic state.", "The clean slab is magnetic in r²SCAN+rVV10 (up to 0.44 μB on an atom), but not in PBEsol and RPBE. That magnetism may be an error of the functional, which its values then carry."]}, "run_times": ["r²SCAN+rVV10 relaxation of a bulk metal in the DFT code (1 atoms): 9 s on 8 vCPUs (AMD EPYC).", "r²SCAN+rVV10 relaxation of a clean slab (80 atoms): 2,062 s on 16 vCPUs (Intel Xeon).", "PBEsol relaxation of a bulk metal in the DFT code (1 atoms): 8 s on 8 vCPUs (AMD EPYC).", "PBEsol relaxation of a clean slab, 2 runs (80 atoms): 46 to 319 s each on 16 vCPUs (AMD EPYC).", "search for sites and paths on the learned potential PET-OMat-S v1.0.0 (81 atoms): 136 s on 8 vCPUs (AMD EPYC).", "PBEsol single points that steer the search in the DFT code, 5 runs (81 atoms): 18 to 34 s each on one H100.", "search for sites and paths on the learned potential PET-OMat-S v1.0.0, corrected to the DFT points so far, 3 runs (81 atoms): 120 to 158 s each on 8 vCPUs (AMD EPYC, Intel Xeon).", "PBEsol points that settle a minimum, and its search for lower states, in the DFT code, 3 runs (81 atoms): 30 to 42 s each on one H100.", "PBEsol points that settle a saddle, and its search for lower states, in the DFT code, 2 runs (81 atoms): 34 to 42 s each on one H100.", "PBEsol single point of a clean slab, with the search for lower states, in the DFT code (80 atoms): 616 s on 16 vCPUs (Intel Xeon).", "PBEsol states of a free atom in the DFT code (1 atoms): 26 s on 8 vCPUs (AMD EPYC).", "PBEsol single points for the adatom's vibrations in the DFT code, 2 runs (81 atoms): 39 to 40 s each on one H100.", "r²SCAN+rVV10 single point of a clean slab, with the search for lower states, in the DFT code (80 atoms): 40 s on one H100.", "r²SCAN+rVV10 states of a free atom in the DFT code (1 atoms): 152 s on 8 vCPUs (AMD EPYC).", "r²SCAN+rVV10 points that settle a minimum, and its search for lower states, in the DFT code, 2 runs (81 atoms): 88 to 94 s each on one H100.", "r²SCAN+rVV10 points that settle a saddle, and its search for lower states, in the DFT code, 2 runs (81 atoms): 103 to 105 s each on one H100.", "RPBE relaxation of a bulk metal in the DFT code (1 atoms): 8 s on 8 vCPUs (AMD EPYC).", "RPBE relaxation of a clean slab, 2 runs (80 atoms): 97 to 1,158 s each on 16 vCPUs (AMD EPYC, Intel Xeon).", "RPBE single point of a clean slab, with the search for lower states, in the DFT code (80 atoms): 799 s on 16 vCPUs (AMD EPYC).", "RPBE states of a free atom in the DFT code (1 atoms): 30 s on 8 vCPUs (AMD EPYC).", "RPBE points that settle a minimum, and its search for lower states, in the DFT code, 2 runs (81 atoms): 47 to 52 s each on one H100.", "RPBE points that settle a saddle, and its search for lower states, in the DFT code, 2 runs (81 atoms): 65 to 74 s each on one H100."]}